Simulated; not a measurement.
{"series": "Reduction of Ge(IV) with 1 × L, at a net charge of 0, to Ge(II), with a proton for each electron", "what_changes": "the ligand L", "about": "These values are gathered from the members' own records, and the series may have further members that aren't given here. A pair of members is compared in the methods that have both. The methods disagree on it if two put it in opposite orders, each by more than any stated margin, and it's otherwise too close to tell if one is within that margin. Signs are counted likewise. A percentage is null where the mean size is within the margin. Agreement between methods doesn't show that they're right.", "quantities": [{"quantity": "standard potential against the hydrogen electrode, in V, with 12 outer waters", "methods_and_checks": ["Single points in def2-TZVPD and SMD water, with any CCSD(T) in a local approximation (DLPNO) and near its basis limit, on B3LYP-D4's structures and vibrations of the lowest forms that a learned potential proposed, at 25 °C. Any CCSD(T) has ωB97M-V's outer waters. All methods share their arrangements, which scatter by about 6 kJ/mol a solute, so small differences between members may be chance. Against 76 potentials that were measured, or follow from measured constants, ωB97M-V's values with 12 outer waters were 0.20 V off on average (34% of their mean size), with a mean error of +0.12. The other methods' average misses were: PBE0-D3(BJ) 0.19, r²SCAN-D4 0.31, CCSD(T) 0.08 (on 12). Between like-charged cases that differ only in the ion or the ligand, the 104 changes were off by 35% of their measured mean size, and 96% of the 83 of 0.2 V or more had the right sign. Within one oxidation state, the 46 changes were off by 14% of their measured mean size, and 100% of the 35 of 0.2 V or more had the right sign. The check of ωB97M-V, whose marks were 0.3 V, 50% and 85%, was passed."], "members": [{"member": "chloride", "note": "[GeCl(OH)₃] + 2 H⁺ + 2 e⁻ ⇌ [GeCl(OH)(H₂O)] + H₂O.", "ωB97M-V": -0.17, "PBE0-D3(BJ)": -0.18, "r²SCAN-D4": -0.25}, {"member": "fluoride", "note": "[GeF(OH)₃(H₂O)] + 2 H⁺ + 2 e⁻ ⇌ [GeF(OH)(H₂O)] + 2 H₂O.", "ωB97M-V": -0.23, "PBE0-D3(BJ)": -0.17, "r²SCAN-D4": -0.3}], "agreement": {"margin": 0.05, "all methods": {"on_each_member's_sign": {"agree": 2, "disagree": 0}, "on_each_pair's_order": {"agree": 0, "disagree": 0, "too_close_to_tell": 1}}, "PBE0-D3(BJ) against ωB97M-V": {"on_each_member's_sign": {"agree": 2, "disagree": 0}, "on_each_pair's_order": {"agree": 0, "disagree": 0, "too_close_to_tell": 1}, "mean_difference": 0.025, "mean_absolute_difference_as_percent_of_the_mean_size": 17.5, "mean_absolute_difference_in_changes_between_members_as_percent_of_their_mean_size": 116.7}, "r²SCAN-D4 against ωB97M-V": {"on_each_member's_sign": {"agree": 2, "disagree": 0}, "on_each_pair's_order": {"agree": 0, "disagree": 0, "too_close_to_tell": 1}, "mean_difference": -0.075, "mean_absolute_difference_as_percent_of_the_mean_size": 37.5, "mean_absolute_difference_in_changes_between_members_as_percent_of_their_mean_size": 16.7}}}, {"quantity": "standard potential against the hydrogen electrode, in V, with no outer waters", "methods_and_checks": ["Single points in def2-TZVPD and SMD water, with any CCSD(T) in a local approximation (DLPNO) and near its basis limit, on B3LYP-D4's structures and vibrations of the lowest forms that a learned potential proposed, at 25 °C. Each species' form was chosen by ωB97M-V, allowing for outer waters, and so needn't be its lowest without them, or in another method. Against 76 potentials that were measured, or follow from measured constants, ωB97M-V's values with no outer waters were 0.47 V off on average (83% of their mean size), with a mean error of +0.43. The other methods' average misses were: PBE0-D3(BJ) 0.36, r²SCAN-D4 0.27, LC-ωPBE-D3(BJ) 0.44, CCSD(T) 0.29 (on 12). Between like-charged cases that differ only in the ion or the ligand, the 104 changes were off by 29% of their measured mean size, and 99% of the 83 of 0.2 V or more had the right sign. Within one oxidation state, the 46 changes were off by 18% of their measured mean size, and 100% of the 35 of 0.2 V or more had the right sign. The check of ωB97M-V, whose marks were 0.3 V, 50% and 85%, was missed."], "members": [{"member": "chloride", "note": "[GeCl(OH)₃] + 2 H⁺ + 2 e⁻ ⇌ [GeCl(OH)(H₂O)₂].", "ωB97M-V": -0.24, "PBE0-D3(BJ)": -0.25, "r²SCAN-D4": -0.34, "LC-ωPBE-D3(BJ)": -0.4, "CCSD(T)": -0.23}, {"member": "fluoride", "note": "[GeF(OH)₃(H₂O)] + 2 H⁺ + 2 e⁻ ⇌ [GeF(OH)(H₂O)₂] + H₂O.", "ωB97M-V": -0.21, "PBE0-D3(BJ)": -0.22, "r²SCAN-D4": -0.34, "LC-ωPBE-D3(BJ)": -0.33, "CCSD(T)": -0.17}], "agreement": {"margin": 0.05, "all methods": {"on_each_member's_sign": {"agree": 2, "disagree": 0}, "on_each_pair's_order": {"agree": 0, "disagree": 0, "too_close_to_tell": 1}}, "PBE0-D3(BJ) against ωB97M-V": {"on_each_member's_sign": {"agree": 2, "disagree": 0}, "on_each_pair's_order": {"agree": 0, "disagree": 0, "too_close_to_tell": 1}, "mean_difference": -0.01, "mean_absolute_difference_as_percent_of_the_mean_size": 4.4, "mean_absolute_difference_in_changes_between_members_as_percent_of_their_mean_size": null}, "r²SCAN-D4 against ωB97M-V": {"on_each_member's_sign": {"agree": 2, "disagree": 0}, "on_each_pair's_order": {"agree": 0, "disagree": 0, "too_close_to_tell": 1}, "mean_difference": -0.115, "mean_absolute_difference_as_percent_of_the_mean_size": 51.1, "mean_absolute_difference_in_changes_between_members_as_percent_of_their_mean_size": null}, "LC-ωPBE-D3(BJ) against ωB97M-V": {"on_each_member's_sign": {"agree": 2, "disagree": 0}, "on_each_pair's_order": {"agree": 0, "disagree": 0, "too_close_to_tell": 1}, "mean_difference": -0.14, "mean_absolute_difference_as_percent_of_the_mean_size": 62.2, "mean_absolute_difference_in_changes_between_members_as_percent_of_their_mean_size": null}, "CCSD(T) against ωB97M-V": {"on_each_member's_sign": {"agree": 2, "disagree": 0}, "on_each_pair's_order": {"agree": 0, "disagree": 0, "too_close_to_tell": 1}, "mean_difference": 0.025, "mean_absolute_difference_as_percent_of_the_mean_size": 11.1, "mean_absolute_difference_in_changes_between_members_as_percent_of_their_mean_size": null}}}]}